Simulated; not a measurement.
{"material": "amorphous SiO₂/largely crystalline HfO₂ with an oxide layer of 50% Nb and 50% Sc, at 10.9×10¹⁴ cations/cm²", "family": "thinner and thicker dipole layers between amorphous silica and largely crystalline hafnia", "design": {"dopant": "Nb", "codopant": "Sc", "share": 50, "cations": 12}, "added_cations_1e14_per_cm2": {"Nb": 5.44, "Sc": 5.44}, "method": "Learned potentials made this structure. NEP89 quenched the two films, and PET-MAD relaxed them, and then, with every mass set to 25 u, melted the middle of the stack at 5000 K, held it at 3200 K for 4.5 ps, cooled it to 1400 K in 9 ps and then to 100 K, and relaxed it. r²SCAN at 500 eV (PAW, Γ point, dipole correction) then relaxed it for up to 12 steps, towards 0.12 eV/Å. Atoms tagged 0 stayed where the potentials put them, and those tagged 2 moved as one body. The undoped stacks' and crystalline oxides' values were calculated beforehand in the DFT code, with the same PAW files. A threshold shift is the vacuum step of a blank, which is the same stack with a layer of HfO₂, less this stack's. The blank's layer has as many cations as this one. What HSE06 adds to the blank is taken from a blank with eight. No cell was tested for whether bonds still join the silica to the hafnia.", "check_against_measurements": "At this dose the method failed its check. With La, Al and Y, mean shifts from the blank were 0.37 V off, where predicting no shift gives 0.29, though the three came out in the measured order. From the stack with no layer, which wasn't the check's zero, they were 0.20 V off. The measured values were interpolated or scaled from other doses, and the other elements and quantities are unchecked at this one. No measured shift was compared for Nb. Measured with Sc alone, in other stacks: −0.05 V for a whole film of its oxide, with fixed charge taken out (Adachi et al., ECS Transactions 11(4), 157, 2007).", "limits": "There is no silicon channel, gate metal or fixed charge, and the layer was put at the interface by hand. The potentials have no explicit long-range electrostatics. PET-MAD's energies favour large dipoles more than r²SCAN's do, so it probably exaggerates differences between layers. The slab's free faces can set its gap. The melt's height is fixed by an assumed volume for each oxide, which the added thickness mostly repeats.", "note": "This is one small glass. Its step scatters from glass to glass by 0.6 to 1.2 V, depending on the layer, so only the mean of many is a prediction. A state's shares are as the DFT code divides it among the atoms, and another division would give other shares.", "zero_of_the_shifts": "The blank only adds HfO₂ to HfO₂, which should shift nothing, yet its vacuum step lies 0.41 ± 0.05 V from that of the stack with no layer, for an unknown cause. So the zero of these shifts is unsure by about that much, and those from the blank were mostly more negative than the measured ones. This layer's mean shift is negative from the blank and positive from the stack with no layer, so the calculation doesn't show which way it moves a threshold.", "threshold_shift_of_all_cells_V": {"mean": -0.199, "standard_error": 0.065, "cells": 128, "mean_from_the_stack_with_no_layer": 0.211}, "r2SCAN": {"vacuum_step_hafnia_less_silica_eV": -1.681, "slab_gap_eV": 3.62, "highest_filled_state_shares": {"O": 0.95, "Si": 0.0, "Hf": 0.04, "Sc": 0.0, "Nb": 0.01}, "lowest_empty_state_shares": {"O": 0.32, "Si": 0.0, "Hf": 0.06, "Sc": 0.03, "Nb": 0.59}, "threshold_shift_V": 0.981, "largest_force_left_eV_per_angstrom": 0.057, "dopants": {"Nb": {"effective_coordination_number": 4.96, "oxygen_bond_angstrom": 1.935, "share_of_its_oxygens_on_Si": 0.15, "share_of_its_oxygens_on_Hf": 0.5}, "Sc": {"effective_coordination_number": 5.06, "oxygen_bond_angstrom": 2.07, "share_of_its_oxygens_on_Si": 0.33, "share_of_its_oxygens_on_Hf": 0.38}}, "Si_O_Si_bridges": 42, "oxygens_on_one_Si": 12, "O_O_bonds": 0}, "structure_from_the_learned_potentials": {"cell_angstrom": [10.5, 10.5, 31.0], "elements": "O O O O O O Si Si O Si Si O Si Si O O O Si O O O O O Si O Si O O O O O O Si O O Si Si Si O Si O O O O Si O O O Si O O Si Si Si O Si O O O Si O Si O O O Si O O O Si O O O Hf O Hf O O Hf O O O O O Hf Hf O O O O O O Hf O Hf O O O O Hf O O O O O O Hf Hf Hf Hf O O Hf O O O Hf Hf O O O Hf O O O Hf Hf Hf O Hf O O O Hf Hf O O Hf O O O O O Hf O O Sc Nb O O Sc Sc O O Nb O Sc Nb O O Nb Nb Sc O Nb Sc O O O O O O O O O O O O O O", "tags": "010010110101110000001111100001100101110110010101000011100010001111111111211221122212122212112112111122211112121122222122212122222121121112112111111111111111111111111111111111111111", "positions_angstrom": [[6.141, 8.973, 7.583], [10.312, 3.338, 12.136], [9.391, 1.949, 9.342], [10.166, 5.298, 6.536], [0.943, 7.907, 10.234], [6.963, 2.756, 8.695], [8.337, 3.183, 9.446], [3.46, 9.266, 13.338], [1.742, 6.793, 5.764], [4.499, 8.734, 10.734], [8.683, 5.002, 7.143], [8.823, 0.359, 11.433], [8.727, 3.584, 12.39], [4.918, 0.932, 17.923], [5.403, 3.307, 6.737], [3.148, 7.397, 7.941], [1.824, 9.548, 8.266], [3.17, 6.574, 6.537], [3.683, 3.306, 8.715], [4.172, 9.455, 9.332], [5.75, 9.412, 11.568], [8.314, 2.522, 13.533], [8.999, 7.196, 11.123], [3.636, 3.31, 10.394], [4.79, 7.198, 10.422], [0.199, 6.823, 6.287], [8.494, 9.266, 6.859], [4.538, 7.1, 5.808], [6.724, 8.22, 5.287], [4.242, 2.097, 11.327], [3.291, 2.794, 13.708], [7.877, 6.436, 6.921], [0.592, 8.653, 8.853], [2.07, 3.448, 10.793], [10.077, 9.801, 9.336], [9.027, 0.406, 9.846], [0.105, 7.085, 11.331], [6.269, 8.806, 12.998], [7.638, 0.006, 9.097], [7.802, 6.356, 11.813], [2.943, 6.828, 16.412], [3.407, 5.007, 6.788], [8.854, 4.558, 8.716], [0.502, 5.568, 10.962], [5.357, 8.448, 6.226], [8.374, 5.148, 12.764], [4.016, 9.436, 6.568], [5.71, 1.82, 13.725], [8.147, 7.855, 6.077], [7.968, 3.675, 6.457], [6.979, 1.038, 6.749], [7.304, 10.127, 7.57], [4.307, 1.765, 12.96], [5.355, 5.732, 10.174], [10.357, 9.961, 13.781], [4.506, 4.257, 7.704], [0.11, 7.644, 7.689], [5.345, 5.358, 8.617], [8.106, 6.512, 17.47], [3.329, 9.028, 8.016], [9.567, 7.525, 5.309], [6.842, 2.643, 7.085], [7.96, 3.331, 10.999], [2.256, 8.647, 14.24], [3.284, 8.717, 11.823], [0.58, 8.584, 14.068], [4.432, 4.636, 10.914], [4.901, 8.71, 13.974], [6.879, 5.726, 10.664], [1.06, 4.283, 11.72], [0.387, 7.515, 12.863], [3.54, 0.35, 13.239], [10.343, 3.558, 25.711], [5.148, 1.299, 21.493], [3.274, 7.872, 21.89], [10.341, 10.248, 24.186], [5.092, 9.13, 23.898], [6.849, 7.574, 21.266], [4.98, 6.831, 21.67], [5.091, 6.408, 23.699], [5.092, 3.878, 23.889], [6.839, 3.559, 25.708], [5.931, 2.139, 17.497], [8.591, 9.133, 23.893], [10.44, 4.002, 20.253], [6.841, 4.997, 24.179], [10.344, 6.364, 25.651], [10.339, 1.115, 25.662], [8.833, 0.332, 19.817], [1.59, 9.128, 23.894], [10.2, 5.241, 21.93], [1.666, 2.905, 20.066], [1.59, 7.656, 25.282], [3.41, 2.51, 21.799], [3.325, 4.087, 20.436], [8.592, 3.883, 23.897], [8.078, 9.359, 16.766], [10.206, 7.845, 21.812], [8.84, 7.954, 19.541], [1.699, 0.647, 17.89], [5.099, 1.157, 23.702], [8.591, 6.41, 23.696], [3.338, 8.804, 25.713], [6.827, 2.587, 21.902], [3.407, 5.32, 22.036], [8.094, 5.478, 19.954], [10.268, 9.308, 20.274], [1.591, 2.409, 25.287], [8.558, 1.358, 21.539], [5.091, 7.657, 25.285], [1.556, 5.403, 20.219], [2.974, 4.091, 16.163], [10.343, 4.995, 24.179], [3.342, 6.362, 25.655], [1.596, 6.405, 23.697], [10.34, 8.805, 25.71], [3.341, 10.242, 24.184], [3.34, 9.191, 20.218], [6.84, 6.365, 25.654], [6.842, 8.806, 25.711], [8.592, 1.163, 23.702], [1.622, 1.466, 21.581], [1.593, 3.876, 23.893], [6.813, 0.131, 22.003], [3.342, 3.556, 25.71], [3.342, 4.994, 24.18], [8.59, 7.66, 25.281], [5.093, 2.411, 25.284], [3.344, 1.114, 25.654], [6.656, 6.904, 19.117], [1.587, 1.156, 23.704], [6.964, 5.15, 22.142], [3.478, 10.495, 21.892], [6.842, 10.248, 24.186], [8.592, 6.67, 21.576], [10.312, 0.009, 21.996], [8.468, 3.024, 20.066], [8.592, 2.41, 25.288], [8.43, 1.689, 16.189], [10.34, 2.511, 21.694], [6.846, 1.116, 25.662], [3.24, 4.665, 18.466], [4.875, 0.348, 19.496], [1.504, 6.796, 21.623], [5.387, 5.476, 20.214], [6.037, 5.238, 17.861], [8.771, 0.459, 13.329], [6.833, 3.994, 20.601], [1.607, 0.234, 19.966], [0.657, 2.472, 14.98], [8.968, 0.551, 17.756], [9.92, 3.222, 16.407], [1.845, 10.221, 16.169], [0.213, 4.348, 18.173], [1.941, 3.705, 14.616], [6.705, 7.16, 15.226], [6.936, 2.591, 15.141], [1.966, 8.36, 16.696], [0.075, 1.766, 17.728], [0.894, 7.045, 17.82], [6.986, 5.555, 16.188], [1.72, 5.313, 17.381], [9.519, 7.87, 17.489], [4.848, 7.928, 19.878], [6.401, 8.916, 16.099], [4.659, 3.744, 17.292], [0.214, 8.039, 15.585], [3.456, 1.673, 17.734], [2.847, 9.205, 18.181], [5.704, 4.204, 15.57], [5.19, 3.02, 20.057], [1.697, 4.834, 13.107], [0.001, 9.614, 18.101], [5.908, 7.986, 17.556], [7.23, 9.69, 13.964], [8.286, 4.307, 15.729], [1.528, 8.227, 20.186], [0.711, 4.928, 15.796], [5.258, 10.348, 16.708], [6.899, 7.368, 12.674]]}, "structure_after_r2SCAN": {"cell_angstrom": [10.5, 10.5, 31.0], "elements": "O O O O O O Si Si O Si Si O Si Si O O O Si O O O O O Si O Si O O O O O O Si O O Si Si Si O Si O O O O Si O O O Si O O Si Si Si O Si O O O Si O Si O O O Si O O O Si O O O Hf O Hf O O Hf O O O O O Hf Hf O O O O O O Hf O Hf O O O O Hf O O O O O O Hf Hf Hf Hf O O Hf O O O Hf Hf O O O Hf O O O Hf Hf Hf O Hf O O O Hf Hf O O Hf O O O O O Hf O O Sc Nb O O Sc Sc O O Nb O Sc Nb O O Nb Nb Sc O Nb Sc O O O O O O O O O O O O O O", "tags": "010010110101110000001111100001100101110110010101000011100010001111111111211221122212122212112112111122211112121122222122212122222121121112112111111111111111111111111111111111111111", "positions_angstrom": [[6.141, 8.973, 7.583], [10.351, 3.36, 12.056], [9.391, 1.949, 9.342], [10.166, 5.298, 6.536], [1.008, 7.927, 10.22], [6.963, 2.756, 8.695], [8.338, 3.182, 9.439], [3.526, 9.334, 13.313], [1.742, 6.793, 5.764], [4.522, 8.741, 10.722], [8.683, 5.002, 7.143], [8.81, 0.387, 11.418], [8.778, 3.628, 12.344], [5.042, 1.053, 17.79], [5.403, 3.307, 6.737], [3.148, 7.397, 7.941], [1.824, 9.548, 8.266], [3.17, 6.574, 6.537], [3.683, 3.306, 8.715], [4.172, 9.455, 9.332], [5.795, 9.421, 11.516], [8.402, 2.589, 13.51], [9.061, 7.223, 11.063], [3.687, 3.295, 10.386], [4.768, 7.189, 10.445], [0.199, 6.823, 6.287], [8.494, 9.266, 6.859], [4.538, 7.1, 5.808], [6.724, 8.22, 5.287], [4.326, 2.076, 11.284], [3.447, 2.897, 13.631], [7.877, 6.436, 6.921], [0.592, 8.653, 8.853], [2.123, 3.42, 10.784], [10.077, 9.801, 9.336], [9.028, 0.409, 9.836], [0.162, 7.083, 11.289], [6.334, 8.84, 12.944], [7.638, 0.006, 9.097], [7.857, 6.395, 11.754], [3.049, 6.977, 16.337], [3.407, 5.007, 6.788], [8.854, 4.558, 8.716], [0.545, 5.573, 10.881], [5.357, 8.448, 6.226], [8.446, 5.196, 12.703], [4.016, 9.436, 6.568], [5.826, 1.838, 13.678], [8.147, 7.855, 6.077], [7.968, 3.675, 6.457], [6.979, 1.038, 6.749], [7.304, 10.127, 7.57], [4.417, 1.8, 12.924], [5.37, 5.74, 10.173], [10.449, 9.995, 13.641], [4.506, 4.257, 7.704], [0.11, 7.644, 7.689], [5.345, 5.358, 8.617], [8.219, 6.616, 17.359], [3.329, 9.028, 8.016], [9.567, 7.525, 5.309], [6.842, 2.643, 7.085], [7.961, 3.349, 10.988], [2.317, 8.702, 14.205], [3.312, 8.795, 11.806], [0.647, 8.619, 13.98], [4.479, 4.621, 10.918], [4.967, 8.761, 13.919], [6.906, 5.768, 10.629], [1.104, 4.294, 11.653], [0.458, 7.502, 12.822], [3.613, 0.419, 13.259], [10.47, 3.676, 25.574], [5.271, 1.421, 21.359], [3.393, 7.999, 21.769], [10.468, 10.367, 24.049], [5.219, 9.248, 23.762], [6.973, 7.684, 21.167], [5.097, 6.956, 21.543], [5.218, 6.526, 23.562], [5.219, 3.997, 23.752], [6.966, 3.677, 25.572], [6.07, 2.25, 17.367], [8.718, 9.252, 23.756], [10.563, 4.11, 20.117], [6.968, 5.115, 24.042], [10.471, 6.483, 25.514], [10.466, 1.233, 25.526], [8.957, 0.426, 19.707], [1.718, 9.247, 23.757], [10.321, 5.356, 21.794], [1.793, 3.017, 19.94], [1.718, 7.774, 25.146], [3.536, 2.634, 21.678], [3.442, 4.202, 20.317], [8.719, 4.002, 23.76], [8.213, 9.493, 16.653], [10.336, 7.966, 21.694], [8.966, 8.059, 19.435], [1.818, 0.777, 17.776], [5.226, 1.276, 23.565], [8.718, 6.529, 23.56], [3.465, 8.923, 25.576], [6.948, 2.705, 21.768], [3.529, 5.445, 21.906], [8.216, 5.587, 19.821], [10.401, 9.415, 20.156], [1.718, 2.528, 25.151], [8.681, 1.475, 21.402], [5.218, 7.776, 25.149], [1.681, 5.512, 20.097], [3.125, 4.252, 16.052], [10.471, 5.113, 24.043], [3.469, 6.48, 25.518], [1.723, 6.524, 23.56], [10.467, 8.924, 25.573], [3.468, 10.361, 24.048], [3.456, 9.308, 20.095], [6.968, 6.483, 25.517], [6.969, 8.925, 25.575], [8.72, 1.282, 23.565], [1.744, 1.584, 21.451], [1.72, 3.995, 23.756], [6.934, 0.253, 21.869], [3.47, 3.674, 25.573], [3.469, 5.113, 24.043], [8.718, 7.779, 25.144], [5.22, 2.529, 25.147], [3.471, 1.232, 25.517], [6.771, 7.021, 19.005], [1.714, 1.275, 23.568], [7.102, 5.25, 22.006], [3.603, 10.618, 21.766], [6.969, 10.367, 24.05], [8.724, 6.788, 21.438], [10.447, 0.129, 21.87], [8.585, 3.126, 19.923], [8.719, 2.529, 25.151], [8.577, 1.796, 16.096], [10.459, 2.629, 21.56], [6.973, 1.234, 25.525], [3.368, 4.789, 18.357], [4.996, 0.476, 19.361], [1.63, 6.914, 21.492], [5.517, 5.596, 20.097], [6.153, 5.353, 17.747], [8.849, 0.523, 13.299], [6.958, 4.11, 20.464], [1.733, 0.349, 19.847], [0.826, 2.557, 14.928], [9.094, 0.663, 17.661], [10.052, 3.334, 16.315], [1.922, 10.349, 16.056], [0.343, 4.476, 18.055], [2.087, 3.799, 14.53], [6.786, 7.279, 15.15], [7.027, 2.664, 15.105], [2.037, 8.499, 16.603], [0.188, 1.893, 17.664], [0.993, 7.168, 17.724], [7.105, 5.66, 16.074], [1.852, 5.457, 17.261], [9.618, 7.979, 17.382], [4.967, 8.05, 19.764], [6.533, 9.045, 15.998], [4.784, 3.864, 17.195], [0.262, 8.13, 15.5], [3.584, 1.798, 17.599], [2.957, 9.349, 18.063], [5.836, 4.303, 15.471], [5.309, 3.137, 19.919], [1.753, 4.885, 13.016], [0.142, 9.723, 17.985], [6.056, 8.134, 17.474], [7.306, 9.731, 13.894], [8.416, 4.419, 15.647], [1.657, 8.334, 20.056], [0.852, 5.052, 15.687], [5.368, 10.466, 16.584], [6.977, 7.408, 12.628]]}, "run_times": ["melt and quench of 2 cells with the learned potential PET-MAD, 64 runs (180 atoms): 2,268 to 5,567 s each on 4 vCPUs (AMD EPYC, Intel Xeon).", "r²SCAN relaxation, 128 runs (180 atoms): 93 to 1,139 s each on 16 vCPUs (AMD EPYC, Intel Xeon).", "HSE06 single point, 4 runs (180 atoms): 490 to 1,133 s each on 16 vCPUs (AMD EPYC, Intel Xeon)."]}